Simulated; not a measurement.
{"formula": "Ca6CuAu3", "space_group": "P2_1/m", "property": "Bader charges", "method": {"name": "r²SCAN, with Bader's analysis of the density", "program": "our DFT code", "known_error": "In our tests on over 100 crystals, our DFT code's and VASP's mean charges of an element differed by 0.01 e in the median, and by about 0.3 e at most, in perchlorates, where our DFT code's match a calculation with all the electrons."}, "notes": ["Sites are numbered by element in the order of the structure's list, and are given only where an element's atoms differ by 0.05 e or more.", "A Bader charge is not an oxidation state: in a salt it's usually smaller, and in an alloy it also counts how the atoms share the space.", "Our own script averages the atoms' charges, and gives any maximum of the density on a bond between two like atoms of a non-metal or metalloid to those atoms.", "Electrons between the atoms, as in an electride, count as an atom's unless the density has a maximum there.", "The values leave out spin–orbit coupling."], "values": {"mean_charges_e": {"Ca": 1.29, "Cu": -1.63, "Au": -2.03}, "charges_of_unlike_sites_e": {"Ca1": 1.24, "Ca2": 1.32, "Ca3": 1.27, "Ca4": 1.36, "Ca5": 1.3, "Ca6": 1.23, "Au1": -2.18, "Au2": -1.67, "Au3": -2.24}, "mean_basin_volumes_Å3": {"Ca": 17.6, "Cu": 37.7, "Au": 47.5}}, "structure": {"cell": {"a": 10.879, "b": 4.275, "c": 13.161, "beta": 110.8}, "sites": [["Ca", "2e", 0.0244, 0.25, 0.3884], ["Ca", "2e", 0.0722, 0.25, 0.9073], ["Ca", "2e", 0.3994, 0.25, 0.5779], ["Ca", "2e", 0.6565, 0.25, 0.9], ["Ca", "2e", 0.6606, 0.25, 0.2041], ["Ca", "2e", 0.7472, 0.25, 0.6742], ["Cu", "2e", 0.4141, 0.25, 0.2806], ["Au", "2e", 0.1514, 0.25, 0.16], ["Au", "2e", 0.3976, 0.25, 0.9633], ["Au", "2e", 0.8021, 0.25, 0.465]], "relaxed_in": "r²SCAN", "starting_structure": "a calculated one from the Alexandria database"}, "ground_state": {"method": "r²SCAN", "program": "our DFT code", "energy_above_hull_meV_per_atom": 85, "magnetic_order": "none"}, "run_times": {"this_property": ["Our DFT code, r²SCAN single point with Bader charges (20 atoms, 160 k-points): 39 s on 16 vCPUs (Intel Xeon)."]}}